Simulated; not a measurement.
{"formula": "C8H14NO7V", "space_group": "P-1", "property": "band gap", "method": {"name": "HSE06, without phonons or spin–orbit coupling, but for the values that name the coupling", "program": "dft", "known_error": ""}, "notes": ["Coordinates of k are in the reciprocal axes of the conventional cell."], "structure": {"cell": {"a": 7.443, "b": 9.104, "c": 9.796, "alpha": 65.41, "beta": 86.38, "gamma": 67.34}, "sites": [["N", "2i", 0.1354, 0.2448, 0.338], ["H", "2i", -0.0106, 0.7768, 0.4584], ["H", "2i", 0.0471, 0.6631, 0.8608], ["H", "2i", 0.0434, 0.4882, 0.1489], ["H", "2i", 0.072, 0.5601, 0.6055], ["H", "2i", 0.0689, 0.0411, 0.3354], ["H", "2i", 0.1566, 0.7142, 0.616], ["H", "2i", 0.1542, 0.8214, 0.0625], ["H", "2i", 0.2044, 0.3054, 0.1146], ["H", "2i", 0.2584, 0.4059, 0.3661], ["H", "2i", 0.2315, -0.0207, 0.4954], ["H", "2i", 0.3481, 0.1844, 0.506], ["H", "2i", 0.3182, 0.0144, 0.3149], ["H", "2i", 0.4243, 0.233, 0.321], ["H", "2i", 0.4654, 0.5572, 0.1387], ["V", "2i", 0.282, 0.175, 0.8441], ["C", "2i", 0.0337, 0.6976, 0.5791], ["C", "2i", 0.0797, 0.3519, 0.1718], ["C", "2i", 0.1928, 0.0555, 0.3736], ["C", "2i", 0.3046, 0.2688, 0.3862], ["C", "2i", 0.2901, 0.8385, 0.0255], ["C", "2i", 0.3105, 0.8501, 0.8653], ["C", "2i", 0.4448, 0.6851, 0.29], ["C", "2i", 0.4644, 0.6795, 0.1345], ["O", "2i", 0.056, 0.2912, 0.7837], ["O", "2i", 0.2927, 0.9923, 0.0238], ["O", "2i", 0.3081, 0.7365, 0.8309], ["O", "2i", 0.3285, 0.644, 0.3731], ["O", "2i", 0.3325, 0.9926, 0.7719], ["O", "2i", 0.3606, 0.3019, 0.9098], ["O", "2i", 0.4375, 0.2487, 0.6864]], "relaxed_in": "r²SCAN+rVV10", "starting_structure": "a measured one from the Crystallography Open Database"}, "values": {"band_gap_eV": 3.46, "gap_type": "direct", "valence_top_at": "zone-boundary point k = (0.5, 0, 0)", "conduction_bottom_at": "zone-boundary point k = (0.5, 0, 0)", "least_direct_gap_eV": 3.46, "band_gap_with_spin_orbit_eV": 3.46}, "ground_state": {"method": "r²SCAN+rVV10", "program": "dft", "energy_above_hull_meV_per_atom": 175, "band_gap_eV": 2.31, "magnetic_order": "none"}, "notes_on_the_results": {"notes": ["The conduction bands are as low at the zone-boundary point k = (0.5, 0.5, 0.5), to within 0.01 eV.", "Spin–orbit coupling doesn't change the gap in r²SCAN on this structure, and so is taken not to change HSE06's.", "The remaining notes are on the crystal's structure and ground state.", "Its volume ends 5% smaller than in the measured structure from which it began. The calculation leaves out thermal and zero-point expansion."]}, "run_times": {"this_property": ["HSE06 single point with band energies (62 atoms, 3×3×3 k-mesh, bands at 7 k-points): 82 s on 32 vCPUs (Intel Xeon).", "r²SCAN single point, 2 runs (62 atoms): 6 s (3×3×3 k-mesh) and 14 s (80 k-points) on 16 vCPUs (AMD EPYC).", "r²SCAN single point with band energies, 2 runs (62 atoms, 3×3×3 k-mesh): 19 s (bands at 108 k-points) and 45 s (bands at 47 k-points) on 16 vCPUs.", "r²SCAN+SOC single point with band energies (62 atoms, 3×3×3 k-mesh, with a search for the band edges over many further k-points): 68 s on 16 vCPUs (Intel Xeon).", "Together these used 84 vCPU-minutes.", "Of these, the runs added for a study of the band edges with spin–orbit coupling (methods run: r²SCAN, r²SCAN+SOC) used 41 vCPU-minutes.", "A calculation may also rest on runs that weren't added for it."]}}